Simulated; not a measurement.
{"formula": "Ba2BiRhO6", "space_group": "Fm-3m", "property": "band gap", "method": {"name": "HSE06, without phonons or spin–orbit coupling", "program": "dft", "known_error": "In our tests HSE06 left no gap in two magnets that are measured to have one of about 1 eV or more."}, "notes": ["The calculation keeps the crystal's symmetry, so it could miss a gap that needs orbitals or charges to order, or atoms to pair.", "Spin–orbit coupling, which is left out, can open a gap in a partly filled 4d or 5d shell.", "The remaining notes are on the crystal's structure and ground state.", "Without a U, r²SCAN can turn an insulating oxide or halide with moments into a metal.", "The magnetic orders were compared without spin–orbit coupling, which is strong on Rh, and can change which is lowest.", "r²SCAN can give a metal moments that are too large, or that the real one lacks, and can choose the wrong order."], "caution": "Some of these results are doubtful; see the notes after them.", "values": {"band_gap_eV": 0.0}, "structure": {"cell": {"a": 8.45}, "sites": [["Ba", "8c", 0.25, 0.25, 0.25], ["Bi", "4a", 0, 0, 0], ["Rh", "4b", 0.5, 0.5, 0.5], ["O", "24e", 0.2665, 0, 0]], "relaxed_in": "r²SCAN", "starting_structure": "a calculated one from the Open Quantum Materials Database"}, "ground_state": {"method": "r²SCAN", "program": "dft", "energy_above_hull_meV_per_atom": 65, "band_gap_eV": 0.0, "band_gap_with_spin_orbit_eV": 0.0, "magnetic_order": "ferromagnetic"}, "notes_on_the_results": {"notes": ["Neither spin has a gap at the Fermi level in HSE06.", "HSE06's state is the lower of two that were found with the d or f orbitals filled differently, by 13 meV per atom."]}, "run_times": {"this_property": ["HSE06 single point with band energies, 2 runs (10 atoms, 5×5×5 k-mesh, bands at 7 k-points, spin-polarised): 3.0 to 4.7 min each on 16 vCPUs (AMD EPYC).", "PBEsol+U single point (10 atoms, 16 k-points, spin-polarised): 6 s on 4 vCPUs (AMD EPYC).", "PBEsol+U search for the lowest filling of the orbitals (10 atoms, 16 k-points, spin-polarised, light settings): 29 s on 4 vCPUs (AMD EPYC).", "PBEsol+U single point, 3 runs (10 atoms, 16 k-points, spin-polarised): 6 to 7 s each on 4 vCPUs (AMD EPYC), summing to 20 s.", "Together these used 2.1 vCPU-hours."]}}